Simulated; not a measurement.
{"formula": "Mg2Rh", "space_group": "I4/mmm", "property": "plasma frequency and Fermi velocity", "method": {"name": "r²SCAN", "program": "The DFT code and BoltzTraP2 26.3.1", "known_error": "In our tests on 28 metals, its plasma frequencies missed the measured ones by 13% in the median and were mostly too high, most of all in the magnets Fe and FeSn, at 1.7 and 2.6 times the measured."}, "notes": ["BoltzTraP2 interpolated the bands from 330 irreducible k-points. The sums over the Fermi surface are at 300 K, without spin–orbit coupling. The plasma frequency is Drude's, unscreened. All electrons are taken to have one mean free path λ, which isn't calculated. Correlations that make electrons heavier are left out."], "values": {"plasma_frequency_eV": 5.58, "rms_fermi_velocity_1e5_m_per_s": 8.19, "resistivity_times_mean_free_path_1e-16_ohm_m2": 13.2, "lowest_plasma_frequency_eV": 5.09, "highest_plasma_frequency_eV": 6.44, "resistivity_times_mean_free_path_along_best_axis_1e-16_ohm_m2": 10.7, "resistivity_times_mean_free_path_along_worst_axis_1e-16_ohm_m2": 15.0}, "structure": {"cell": {"a": 3.184, "c": 9.988}, "sites": [["Mg", "4e", 0, 0, 0.3563], ["Rh", "2a", 0, 0, 0]], "relaxed_in": "r²SCAN", "starting_structure": "a calculated one from the Materials Project"}, "ground_state": {"method": "r²SCAN", "program": "dft", "energy_above_hull_meV_per_atom": 0, "magnetic_order": "none"}, "notes_on_the_results": {"notes": ["The plasma frequency is 5.09 eV in the ab plane and 6.44 along c, with a root mean square of 5.58.", "The resistivity times λ is 15.0 × 10⁻¹⁶ Ω m² in the ab plane and 10.7 along c, with a harmonic mean of 13.2."]}, "run_times": {"this_property": ["r²SCAN single point with band energies, 3 runs (3 atoms, 864 k-points): from 5 s (bands at 153 k-points) to 8 s (bands at 320 k-points) on 4 vCPUs (Intel Xeon), summing to 21 s.", "BoltzTraP2, band interpolation and Boltzmann transport, 2 runs (3 atoms, 3 bands): 5 s (330 irreducible k-points) and 6 s (153 irreducible k-points) on 4 vCPUs (AMD EPYC).", "Together these used 2.1 vCPU-minutes."]}}